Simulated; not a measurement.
{"formula": "Cs3TlO2", "space_group": "Pmmn", "property": "spin–orbit splittings at the band edges", "method": {"name": "r²SCAN with spin–orbit coupling", "program": "dft", "known_error": "In our tests on 11 semiconductors with no atom heavier than tellurium, r²SCAN's split-off energies were typically 5% under the measured ones (in Carrier and Wei, arXiv:cond-mat/0403409), while its gaps are usually too narrow, and its spin splittings have had only one test against measurement (Sakano et al., arXiv:1205.3005)."}, "notes": ["The bands, and so the gap, were made self-consistent with spin–orbit coupling, with no atom moved.", "The crystal has an inversion, which with time reversal keeps every level twofold, so no band's spins are split.", "Coordinates of k are in the reciprocal axes of the conventional cell."], "caution": "The crystal's structure or ground state is in some doubt; see the notes after the results.", "structure": {"origin_choice": 2, "cell": {"a": 4.216, "b": 12.99, "c": 6.752}, "sites": [["Cs", "2a", 0.25, 0.25, 0.1143], ["Cs", "4e", 0.25, 0.5019, 0.7537], ["Tl", "2b", 0.25, 0.75, 0.3314], ["O", "4e", 0.25, 0.6254, 0.1072]], "relaxed_in": "r²SCAN+rVV10", "starting_structure": "a calculated one from the Alexandria database"}, "values": {"r²SCAN_gap_without_the_coupling_eV": 1.11, "r²SCAN_gap_with_the_coupling_eV": 1.12, "valence_top_at": "near k = (0.48, 0.06, 0)", "conduction_bottom_at": "near k = (0.48, 0.06, 0)", "valence_spin_splitting_meV": 0, "valence_spin_splitting_coefficient_α_eV_Å": 0, "conduction_spin_splitting_meV": 0, "conduction_spin_splitting_coefficient_α_eV_Å": 0}, "ground_state": {"method": "r²SCAN+rVV10", "program": "dft", "energy_above_hull_meV_per_atom": 0, "magnetic_order": "none"}, "notes_on_the_results": {"notes": ["Without the coupling, neither edge is a threefold level that lies clear of the other bands, so no split-off energy is given.", "The remaining notes are on the crystal's structure and ground state.", "The crystal's relaxation began in space group P-1 with 12 atoms in the primitive cell, and ended within 0.03 Å of the higher symmetry of space group Pmmn.", "An estimate puts this formula's other structure higher. It rests on a stored DFT result in the DFT code's r²SCAN, shifted by a fit to the scale of the DFT code's r²SCAN+rVV10. Only the shift depends on a structure that a learned potential relaxed.", "At its size, the gap in r²SCAN+rVV10 is typically 20 to 40% too narrow, by our tests, and can be under half the real one."]}, "run_times": {"this_property": ["r²SCAN single point (12 atoms, 24 k-points): 19 s on 4 vCPUs (Intel Xeon).", "r²SCAN single point (12 atoms, 96 k-points): 11 s on 16 vCPUs (AMD EPYC).", "r²SCAN single point with band energies (12 atoms, 24 k-points, bands at 94 k-points): 10 s on 16 vCPUs (AMD EPYC).", "r²SCAN single point with band energies, 3 runs (12 atoms, 24 k-points): from 15 s to 29 s (both of those: bands at 15 k-points) on 4 vCPUs (Intel Xeon), summing to 63 s.", "r²SCAN+SOC single point with band energies (12 atoms, 24 k-points, with a search for the band edges over many further k-points): 13 s on 16 vCPUs (AMD EPYC).", "Together these used 15 vCPU-minutes."]}}